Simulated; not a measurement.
{"formula": "Sc6AuAs2Se3", "space_group": "C2/m", "property": "Mössbauer parameters", "of": {"nucleus": "197Au"}, "method": {"name": "r²SCAN", "program": "dft", "known_error": "Those of linear gold(I) were 11 to 38% too small, and those of square-planar gold(III) up to 1.9 mm/s off, most of all where the measured one is near zero."}, "notes": ["Spin–orbit coupling is left out, which can move the gradients at and beside Au. In our tests it moved some heavy elements' by next to nothing, and Bi's in Bi₂Se₃ by over half.", "The line was fitted to shifts from −1.47 to +2.45 mm/s, so one outside that range may be further off."], "structure": {"cell": {"a": 17.035, "b": 3.841, "c": 7.841, "beta": 104.32}, "sites": [["Sc", "4i", 0.1664, 0, 0.0884], ["Sc", "4i", 0.1715, 0, 0.5746], ["Sc", "4i", 0.4995, 0, 0.75], ["Au", "2a", 0, 0, 0], ["As", "4i", 0.3346, 0, 0.6685], ["Se", "2c", 0, 0, 0.5], ["Se", "4i", 0.3315, 0, 0.1698]], "relaxed_in": "r²SCAN", "starting_structure": "a calculated one from the Alexandria database"}, "values": {"sites": {"Au": {"isomer_shift_mm_per_s": null, "quadrupole_splitting_mm_per_s": -2.49, "Vzz_1e21_V_per_m2": -23.0, "asymmetry": 0.34, "Vzz_axis": "at 43° to its shortest bond (to Sc)"}}}, "ground_state": {"method": "r²SCAN", "program": "dft", "energy_above_hull_meV_per_atom": 46, "magnetic_order": "none"}, "notes_on_the_results": {"notes": ["The parameters are for atoms at rest. Velocities are for the γ ray of 77.3 keV. The splitting has the sign of eQVzz, for the ground level's tabulated quadrupole moment Q of +547 mb (Stone, IAEA, INDC(NDS)-0833, 2021).", "At Au the isomer shift comes out as +8.45 mm/s.", "By Löwdin's projections in the DFT code, Au's d orbitals hold 9.57 electrons, and dxy + dx²−y² − (dxz + dyz)/2 − dz² is 0.00, with z along the axis of Vzz. These counts move charge from anions to cations, so they compare only between sites with like neighbours, and to about 0.03 electron. A positive imbalance makes Vzz more positive, but uneven p orbitals, which aren't counted, often outweigh it.", "The isomer shift is against a source in Pt, from the density at the nucleus by a straight line that is fitted to the measured shifts of 12 sites. It misses those by nearly a fifth of their range, so the shift isn't given as a value."]}, "run_times": {"this_property": ["r²SCAN single point with electric field gradients (12 atoms, 864 k-points): 67 s on 16 vCPUs (Intel Xeon).", "r²SCAN single point with electric field gradients on a coarser k-mesh as a check (12 atoms, 405 k-points): 2.3 min on 4 vCPUs (Intel Xeon).", "r²SCAN single point (12 atoms, 405 k-points): 21 s on 16 vCPUs (AMD EPYC).", "Together these used 33 vCPU-minutes."]}}